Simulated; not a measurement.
{"formula": "Y2NiPt", "space_group": "P2_1/m", "property": "plasma frequency and Fermi velocity", "method": {"name": "r²SCAN", "program": "The DFT code and BoltzTraP2 26.3.1", "known_error": "In our tests on 28 metals, its plasma frequencies missed the measured ones by 13% in the median and were mostly too high, most of all in the magnets Fe and FeSn, at 1.7 and 2.6 times the measured."}, "notes": ["BoltzTraP2 interpolated the bands from 872 irreducible k-points. The sums over the Fermi surface are at 300 K, without spin–orbit coupling. The plasma frequency is Drude's, unscreened. All electrons are taken to have one mean free path λ, which isn't calculated. Correlations that make electrons heavier are left out."], "structure": {"cell": {"a": 5.537, "b": 4.322, "c": 7.088, "beta": 90.59}, "sites": [["Y", "2e", 0.1386, 0.25, 0.3143], ["Y", "2e", 0.3598, 0.25, 0.8223], ["Ni", "2e", 0.8824, 0.25, 0.9683], ["Pt", "2e", 0.656, 0.25, 0.4527]], "relaxed_in": "r²SCAN", "starting_structure": "a calculated one from the Open Quantum Materials Database"}, "values": {"plasma_frequency_eV": 3.54, "rms_fermi_velocity_1e5_m_per_s": 3.88, "resistivity_times_mean_free_path_1e-16_ohm_m2": 16.1, "lowest_plasma_frequency_eV": 2.81, "highest_plasma_frequency_eV": 4.05, "resistivity_times_mean_free_path_along_best_axis_1e-16_ohm_m2": 12.9, "resistivity_times_mean_free_path_along_worst_axis_1e-16_ohm_m2": 24.4}, "ground_state": {"method": "r²SCAN", "program": "dft", "energy_above_hull_meV_per_atom": 15, "magnetic_order": "none"}, "notes_on_the_results": {"notes": ["The plasma frequency is 4.05 eV along b, 3.63 along c and 2.81 along a, with a root mean square of 3.54. On their own k-mesh, these sums have 0.67 states per eV and atom at the Fermi level.", "The resistivity times λ is 12.9 × 10⁻¹⁶ Ω m² along b, 14.9 at 2° from the normal to the ab plane and 24.4 at 2° from a, with a harmonic mean of 16.1.", "The remaining notes are on the crystal's structure and ground state.", "The crystal lies 15 meV per atom above another structure of this formula, one from Alexandria in space group P2_1/m too but with its atoms arranged differently."]}, "run_times": {"this_property": ["r²SCAN single point with band energies, 5 runs (8 atoms, 280 k-points): from 9 s (bands at 320 k-points) to 24 s (bands at 872 k-points) on 16 vCPUs (Intel Xeon), summing to 79 s.", "BoltzTraP2, band interpolation and Boltzmann transport, 3 runs (8 atoms, 4 bands): from 4 s (126 irreducible k-points) to 6 s (872 irreducible k-points) on 4 vCPUs (AMD EPYC), summing to 14 s.", "Together these used 22 vCPU-minutes."]}}